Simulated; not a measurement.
{"formula": "Sc5Rh4Cu", "space_group": "P4/mmm", "property": "optical response and colour of a metal", "method": {"name": "r²SCAN", "program": "dft", "known_error": "In our tests on 21 metals, its reflectance near 633 nm missed the measured one by 4 percentage points in the median, but by 19 to 28 in copper, TiN and AuAl₂, and in an earlier test by 38 in VN."}, "notes": ["The spectrum is that of independent particles, without local fields or spin–orbit coupling. The free electrons' damping isn't calculated, but taken as 0.1 eV. The transitions between bands are smeared by 0.1 eV, and their lifetimes, which would smooth peaks and dips, are left out.", "A reflectance is a flat surface's at normal incidence, and the colour is that of its mirror reflection in daylight. They and ε are means over polarisations. The film is free-standing and has that mean ε, and the sunlight is AM1.5G. The sphere is far smaller than the wavelength, and a value for a range is a mean over photon energy. The dip is the lowest clear local minimum from 390 to 750 nm, and its place is only rough.", "The lowest plasmon is taken as the first energy at which ε₁ rises through zero with an ε₂ under 2, or under 5 if that zero is sharp. The strongest peak of energy loss can lie far higher. Over 8 eV ε₁ often grazes zero, so the plasmon can be many eV wide, and another zero could have counted. Its energy hasn't been tested against measurement."], "structure": {"cell": {"a": 3.186, "c": 16.396}, "sites": [["Sc", "1a", 0, 0, 0], ["Sc", "2g", 0, 0, 0.1987], ["Sc", "2g", 0, 0, 0.398], ["Rh", "2h", 0.5, 0.5, 0.0992], ["Rh", "2h", 0.5, 0.5, 0.2985], ["Cu", "1d", 0.5, 0.5, 0.5]], "relaxed_in": "r²SCAN", "starting_structure": "a calculated one from the Open Quantum Materials Database"}, "values": {"unscreened_plasma_energy_of_free_electrons_eV": 4.49, "least_unscreened_plasma_energy_over_polarisations_eV": 4.37, "polarisation_of_plasmon_and_onset": "none, as they are those of the mean ε", "lowest_plasmon_eV": 11.47, "interband_onset_eV": null, "reflectance_percent": {"450 nm": 31, "550 nm": 44, "633 nm": 59, "650 nm": 63}, "permittivity_at_633_nm": {"ε1": -6.1, "ε2": 8.5}, "dip_in_reflectance": {"wavelength_nm": 410, "reflectance_percent": 28}, "interband_ε2": {"0.5 eV": 78, "0.75 eV": 54, "1 eV": 36, "1.25 eV": 26, "1.5 eV": 17, "2 eV": 8.0, "3 eV": 6.4, "5 eV": 12}, "plasmonic_quality_−ε1/ε2_at_633_nm": 0.72, "colour_CIELAB": {"L*": 73, "a*": 8, "b*": 18, "C*": 20}, "sunlight_absorbed_by_an_opaque_piece_percent": 40, "daylight_through_a_10_nm_film_percent": 48, "width_of_hyperbolic_range_eV": 0.0, "absorption_of_a_small_sphere_in_water_um2_per_um3": {"400 to 700 nm": 24, "700 to 1350 nm": 5.3}, "mean_interband_ε2_from_800_to_2500_nm": 40}, "ground_state": {"method": "r²SCAN", "program": "dft", "energy_above_hull_meV_per_atom": 4, "magnetic_order": "none"}, "notes_on_the_results": {"notes": ["The free electrons' plasma energy is 4.49 eV (4.4 across c and 4.7 along c). The mean ε₁ first rises through zero at 2.41 eV, but with an ε₂ of 6.6 that is too damped to count as a plasmon. The lowest zero that is sharp, or has little loss, is the plasmon at 11.47 eV.", "Up to 8 eV, the mean ε₂ of the transitions between bands has a local peak of 21 at 4.4 eV. It is already over 1 at 0.3 eV, the lowest energy that is looked at, so no onset is given. A clear window, in which it stays under 1 just above the plasmon, is looked for only where the plasmon lies under 5 eV.", "At 633 nm, by axis, ε is −4.7 + 9.1i across c and −8.8 + 7.2i along c. Depending on the polarisation, it reflects 54% across c and 69% along c, a contrast of 15 points.", "Between 0.5 and 5 eV, a small sphere of it in water absorbs with its most prominent peak at 2.35 eV, where its cross-section for each volume is 32 μm² per μm³ and ε is −2.2 + 5.9i for the polarisation that absorbs most. By 5 eV that cross-section has risen further, to 43. The sphere's plasmon needs ε₁ near −3.5 and a small ε₂.", "From 2.37 eV to 2.50 eV, ε₁ is negative for one polarisation and positive for another, and that is the widest of several such stretches. But to count as hyperbolic it has to be larger in size than ε₂ in both, and no such range is 0.05 eV wide. Within that stretch it comes nearest at 2.44 eV, where ε is 1.1 + 7.1i across c and −0.96 + 5.5i along c."]}, "run_times": {"this_property": ["r²SCAN single point with independent-particle optics (10 atoms, 392 k-points, 168 bands, k·p interpolation between the k-points): 1.7 min on 4 vCPUs (AMD EPYC)."]}}